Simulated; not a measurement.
{"formula": "BaPbO3", "space_group": "Imma", "property": "band gap under pressure", "method": {"name": "r²SCAN, from cells of slightly less and more volume with the shape and atoms relaxed, at 0 K", "program": "dft", "known_error": "In our tests of r²SCAN on nine mostly stiff crystals without moments, the gap's dE/d ln V was on average 1.0 eV from the measured one and its dE/dP 7 meV per GPa, though a soft crystal's error per GPa can be many times that."}, "notes": ["The slopes leave out spin–orbit coupling, which can change them."], "caution": "Some of these results are doubtful; see the notes after them.", "values": {"gap_slope_with_pressure_meV_per_GPa": 5.8, "gap_slope_with_log_volume_eV": -0.69, "least_direct_gap_slope_with_log_volume_eV": -0.69, "hydrostatic_bulk_modulus_GPa": 118}, "structure": {"cell": {"a": 6.046, "b": 8.536, "c": 6.118}, "sites": [["Ba", "4e", 0, 0.25, 0.4953], ["Pb", "4a", 0, 0, 0], ["O", "4e", 0, 0.25, 0.9352], ["O", "8g", 0.25, 0.0361, 0.25]], "relaxed_in": "r²SCAN", "starting_structure": "a calculated one from the Materials Project"}, "ground_state": {"method": "r²SCAN", "program": "dft", "energy_above_hull_meV_per_atom": 0, "band_gap_eV": 0.29, "band_gap_with_spin_orbit_eV": 0.27, "magnetic_order": "none"}, "notes_on_the_results": {"notes": ["With 1% less and more volume (steps of 0.01 in ln V), and the shape and atoms relaxed, the pressure changes by +1.21 and −1.15 GPa, which is a bulk modulus of 118 GPa. Each 1% of volume changes a by 0.35%, b by 0.36% and c by 0.29%.", "The r²SCAN gap changes by +7 meV when squeezed and by −6 meV when stretched, so dE/d ln V is −0.69 eV and dE/dP is 5.8 meV per GPa.", "The gap stays direct, so the least direct gap has nearly the same slope.", "A slope of under 1 eV in the volume is within the method's error, so even its sign is unsure.", "The remaining notes are on the crystal's structure and ground state.", "The crystal's relaxation began in space group C2/m with 10 atoms in the primitive cell, and ended within 0.03 Å of the higher symmetry of space group Imma.", "In r²SCAN, a gap as narrow as this crystal's is often half the real one, or less."]}, "run_times": {"this_property": ["r²SCAN relaxation in a fixed cell, 9 runs (10 atoms, 6×6×6 k-mesh): from 7 s (1 step) to 13 s (4 steps) on 16 vCPUs (AMD EPYC), summing to 96 s.", "r²SCAN single point with band energies, 2 runs (10 atoms, 5×5×5 k-mesh, bands at 239 k-points): 8 to 9 s each on 16 vCPUs (AMD EPYC).", "Together these used 30 vCPU-minutes."]}}